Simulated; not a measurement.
{"formula": "Pb6Se5S", "space_group": "C2/m", "property": "relaxed structure and formation energy", "method": {"name": "r²SCAN+rVV10", "program": "dft"}, "notes": ["A learned potential took the relaxation's first steps, and DFT finished it. No distortion of lower symmetry was looked for, except any that an order of spins or orbitals brings, so the crystal may be unstable against one.", "The hull is built from a list of measured and predicted phases of these elements, in the same method. Most of those were relaxed by a learned potential and then loosely by DFT, which in a few left the potential's cell as it was.", "Without spin–orbit coupling, which lowers free atoms of Tl, Pb, Bi and Po, the cohesive energy is too high.", "A label such as Pb1 counts that element's sites, in the structure's order.", "The formation energy is relative to fcc Pb, trigonal Se and orthorhombic S₈.", "Our list of phases has no other structure of this formula, so none was compared.", "Without spin–orbit coupling, the gap in r²SCAN+rVV10 of a compound of Pb, Bi or Po can be far wider than the real one, as it is in PbTe and Bi₂Te₃.", "With spin–orbit coupling a gap in r²SCAN+rVV10 is usually too narrow, so it needn't be nearer the real one than the gap without."], "caution": "Some of these results are doubtful; see the notes after them.", "structure": {"cell": {"a": 7.481, "b": 12.962, "c": 7.48, "beta": 109.49}, "sites": [["Pb", "4i", 0.2554, 0, 0.7465], ["Pb", "8j", 0.2458, 0.3364, 0.7469], ["Se", "2a", 0, 0, 0], ["Se", "4g", 0, 0.3307, 0], ["Se", "4h", 0, 0.1659, 0.5], ["S", "2d", 0, 0.5, 0.5]], "relaxed_in": "r²SCAN+rVV10", "before_relaxation": {"source": "a calculated one from the Alexandria database", "space_group": "C2/m", "cell": {"a": 7.561, "b": 13.1, "c": 7.565, "beta": 109.47}, "sites": [["Pb", "4i", 0.2554, 0, 0.7465], ["Pb", "8j", 0.2456, 0.3364, 0.7467], ["Se", "2a", 0, 0, 0], ["Se", "4g", 0, 0.3309, 0], ["Se", "4h", 0, 0.166, 0.5], ["S", "2d", 0, 0.5, 0.5]]}}, "values": {"formation_energy_eV_per_atom": -0.666, "energy_above_hull_meV_per_atom": 3, "cohesive_energy_eV_per_atom": 3.6, "band_gap_eV": 0.56, "gap_is_direct": true, "least_direct_gap_eV": 0.56, "density_g_per_cm3": 8.11, "volume_Å3_per_atom": 28.49, "magnetic_order": "none", "formation_energy_with_spin_orbit_eV_per_atom": -0.558, "band_gap_with_spin_orbit_eV": 0.0, "states_at_fermi_level_with_spin_orbit_per_eV_per_atom": null, "dimensions_of_bonding": 3, "is_polar": false, "nearest_neighbours_Å": {"Pb–S": 3.0, "Pb–Se": 3.05}, "neighbours": {"Pb1": "1 S at 3.00 Å and 5 Se (2 at 3.05, 2 at 3.07 and 1 at 3.11 Å) [PbSSe₅ octahedron]", "Pb2": "1 S at 3.00 Å and 5 Se at 3.05 to 3.08 Å [PbSSe₅ octahedron]", "Se1": "6 Pb (4 at 3.05 and 2 at 3.11 Å)", "Se2": "6 Pb (2 at 3.05, 2 at 3.07 and 2 at 3.08 Å)", "Se3": "6 Pb (2 at 3.05, 2 at 3.06 and 2 at 3.07 Å)", "S": "6 Pb at 3.00 Å"}, "lowest_mixture_of_other_formulas": [{"formula": "PbSe", "space_group": "Fm-3m", "share_of_atoms": 0.833, "formation_energy_eV_per_atom": -0.669, "structure_is_from": "the Materials Project"}, {"formula": "PbS", "space_group": "Fm-3m", "share_of_atoms": 0.167, "formation_energy_eV_per_atom": -0.671, "structure_is_from": "the Materials Project"}], "energy_above_that_mixture_meV_per_atom": 3}, "notes_on_the_results": {"notes": ["The values with spin–orbit coupling rest on a further run, with no atom moved. All the others leave it out. In our tests on four compounds of Pb, formation energies lay 0.12 eV per atom below measured enthalpies on average without the coupling, and 0.03 below with it. Its states at the Fermi level have no value with spin–orbit coupling, since the mesh of k-points doesn't resolve so few.", "With a gap as narrow as this crystal's, r²SCAN+rVV10 can put the wrong valley lowest, as it does in Ge.", "Through its 5 Se and 1 S, each Pb shares edges with 12 Pb, and corners with 6 Pb (Pb–S/Se–Pb 177 to 180°).", "The relaxed crystal is itself among the listed phases, one from Alexandria.", "No moments survive from a start with parallel spins.", "The band gap is direct, at Γ. The valence bands are as high at the zone-boundary point k = (0, 1, 0), to within 0.01 eV. Here k is in the reciprocal axes of the conventional cell.", "With spin–orbit coupling any gap is at most 0.04 eV."], "on_the_method": {"known_error": "On compounds with a large volume per atom in our tests, it missed measured formation enthalpies by 0.06 eV per atom and volumes by 1.7% on average. Its competing phases and elements may have used any of our builds. Put on one zero, their energies agreed within 0.13 meV per atom in nine of ten, but about one magnetic run in fifty ended in another state."}}, "run_times": {"relaxation_and_ground_state": ["The learned potential PET-MAD, first guess at the structure, which DFT may not use (12 atoms): 12 s on 4 vCPUs (AMD EPYC).", "r²SCAN+rVV10 single point, 2 runs (12 atoms): 17 s (36 k-points) and 25 s (3×3×3 k-mesh, spin-polarised) on 4 vCPUs (Intel Xeon).", "r²SCAN+rVV10 relaxation, 2 runs (12 atoms): 10 s (63 k-points, 6 steps) and 19 s (5×5×5 k-mesh, 2 steps) on 16 vCPUs (Intel Xeon).", "r²SCAN+rVV10 single point with band energies, 2 runs (12 atoms, 80 k-points): 15 s (bands at 37 k-points) and 23 s (bands at 136 k-points) on 16 vCPUs (Intel Xeon).", "r²SCAN+rVV10+SOC single point with band energies (12 atoms, 36 k-points, bands at 7 k-points): 14 s on 16 vCPUs (AMD EPYC).", "r²SCAN+rVV10+SOC single point with density of states (12 atoms, 4×4×4 k-mesh, 8×8×8 k-mesh for the density of states): 6.4 min on 16 vCPUs (Intel Xeon).", "Together these used 2.1 vCPU-hours."]}}